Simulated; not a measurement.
{"formula": "NiPt3", "space_group": "C2/m", "property": "magnetic moments under pressure", "method": {"name": "r²SCAN, from cells of slightly less and more volume with the shape and atoms relaxed, at 0 K", "program": "dft", "known_error": "In our tests of r²SCAN on three strongly magnetic metals, the net moment's fall with pressure was within 12% of the measured one in two of them, but three times too small in YFe₂, and in 29 crystals whose d ln m/d ln V was 1 or more, another meta-GGA found no magnetic order in half, and typically differed by a factor of two in the rest."}, "notes": ["The values leave out spin–orbit coupling.", "The remaining notes are on the crystal's structure and ground state.", "r²SCAN can give a metal moments that are too large, or that the real one lacks, and can choose the wrong order."], "values": {"log_moment_slope_with_log_volume": 0.57, "hydrostatic_bulk_modulus_GPa": 242}, "structure": {"cell": {"a": 9.074, "b": 2.738, "c": 4.728, "beta": 101.22}, "sites": [["Ni", "2a", 0, 0, 0], ["Pt", "2d", 0, 0.5, 0.5], ["Pt", "4i", 0.2587, 0, 0.7576]], "relaxed_in": "r²SCAN", "starting_structure": "a calculated one from the Alexandria database"}, "ground_state": {"method": "r²SCAN", "program": "dft", "energy_above_hull_meV_per_atom": 22, "magnetic_order": "ferromagnetic"}, "notes_on_the_results": {"notes": ["With 2% less and more volume (steps of 0.02 in ln V), and the shape and atoms relaxed, in the same magnetic order, the pressure changes by +5.10 and −4.59 GPa, which is a bulk modulus of 242 GPa. Each 1% of volume changes a by 0.34%, b by 0.29% and c by 0.36%, and the angles too.", "The integral of the spin density's size, which is 0.52 μB per atom, changes by −1.14% when squeezed and by +1.13% when stretched, so d ln m/d ln V is 0.57. The net moment changes by −0.017 and +0.017 μB per formula unit.", "The remaining notes are on the crystal's structure and ground state.", "Another structure of this formula, one built by analogy with a form of CoPt₃, in space group R-3m, lies 19 meV per atom below the crystal."]}, "run_times": {"this_property": ["r²SCAN relaxation in a fixed cell, 9 runs (4 atoms, 3,456 k-points, spin-polarised): from 30 s (1 step) to 52 s (3 steps) on 16 vCPUs (AMD EPYC), summing to 6.3 min."]}}